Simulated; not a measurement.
{"formula": "CsIn3", "space_group": "I-4m2", "property": "second-order optical susceptibility", "method": {"name": "r²SCAN perturbation theory to third order, for the electrons at low frequency with the ions held", "program": "The DFT code, with our own scripts for the figures over directions", "known_error": "The error of these figures isn't known, since our tests against measurement counted no such run."}, "notes": ["The response has local fields but no excitons, and keeps r²SCAN's own gap, which is about 0.5 eV on its k-mesh, though a mesh can miss the band edges."], "caution": "Some of these results are doubtful; see the notes after them.", "values": {"powder_d_pm_per_V": null, "largest_d_with_pump_and_harmonic_polarised_alike_pm_per_V": null}, "structure": {"cell": {"a": 7.128, "c": 16.921}, "sites": [["Cs", "2a", 0, 0, 0], ["Cs", "4f", 0, 0.5, 0.1271], ["In", "2b", 0, 0, 0.5], ["In", "8i", 0.2068, 0, 0.221], ["In", "8i", 0.3035, 0, 0.3911]], "relaxed_in": "r²SCAN", "starting_structure": "a measured one from the Crystallography Open Database"}, "ground_state": {"method": "r²SCAN", "program": "dft", "energy_above_hull_meV_per_atom": 0, "magnetic_order": "none"}, "notes_on_the_results": {"notes": ["This run failed a check, so its figures are only in these notes, as calculated, and aren't given as values. In r²SCAN the gap is only 0.15 eV, under our limit of 0.3 eV, below which a response of third order may be far off. In r²SCAN the least direct gap is only 0.32 eV, under our limit of 0.7 eV, below which a response of third order depends strongly on the gap, and may not be converged.", "d = χ⁽²⁾/2 in pm/V, with x, y and z along a, b and c: d₃₁ = +1907, and symmetry gives the rest.", "Kurtz and Perry's root mean square over orientations, as for a powder, is 1612 pm/V. With the pump and its harmonic polarised alike, d reaches 2202 pm/V, at θ = 55° from z and φ = 0° from x.", "The electrons' refractive index at low frequency is 6.495 for light polarised across c and 4.916 along it. Miller's ratio, the powder's d over the cube of the mean susceptibility of 35.2, is 0.037 pm/V. The run bounds its own numerical error at 2.28 pm/V in an entry of d.", "The remaining notes are on the crystal's structure and ground state.", "In r²SCAN, a gap as narrow as this crystal's is often half the real one, or less."]}, "run_times": {"this_property": ["r²SCAN DFPT Raman tensors and χ⁽²⁾ with their ground state (12 atoms, 4×4×4 k-mesh, 8×8×8 k-mesh for the density and further k-points of its own for the field's response): 3.3 h on 16 vCPUs (Intel Xeon)."]}}